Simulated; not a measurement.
{"formula": "Sr2CuO2F", "space_group": "R-3m", "property": "relaxed structure and formation energy", "method": {"name": "r²SCAN", "program": "dft", "known_error": "On oxides and halides in our tests, it missed measured formation enthalpies by 0.07 eV per atom and volumes by 1% on average. Its competing phases and elements may have used any of our builds. Put on one zero, their energies agreed within 0.13 meV per atom in nine of ten, but about one magnetic run in fifty ended in another state."}, "notes": ["A learned potential took the relaxation's first steps, and DFT finished it. No distortion of lower symmetry was looked for, except any that an order of spins or orbitals brings, so the crystal may be unstable against one.", "The hull is built from a list of measured and predicted phases of these elements, in the same method. Most of those were relaxed by a learned potential and then loosely by DFT, which in a few left the potential's cell as it was.", "In our tests the cohesive energies of 22 transition metals missed by 0.4 eV per atom on average, and a compound carries its elements' errors in proportion.", "The formation energy is relative to fcc Sr (ferromagnetic in r²SCAN, unlike the real metal; the moments lower that metal by about 8 meV per Sr atom), fcc Cu, O₂ molecules and F₂ molecules.", "Our list of phases has no other structure of this formula, so none was compared.", "r²SCAN binds monovalent Cu in oxides too weakly against divalent Cu and the metal, by about 0.1 eV for each Cu atom in our test against measurement. So it makes Cu₂O unstable against CuO and Cu, though the real one is stable.", "r²SCAN puts Cu's and Ag's filled d levels too high, so such a compound's gap is typically 0.8 to 1.5 eV too narrow, and can close."], "structure": {"cell": {"a": 3.944, "c": 24.417}, "sites": [["Sr", "6c", 0, 0, 0.2318], ["Cu", "3a", 0, 0, 0], ["O", "6c", 0, 0, 0.0736], ["F", "3b", 0, 0, 0.5]], "relaxed_in": "r²SCAN", "before_relaxation": {"source": "a calculated one from the Open Quantum Materials Database", "space_group": "R-3m", "cell": {"a": 3.883, "c": 25.006}, "sites": [["Sr", "6c", 0, 0, 0.2321], ["Cu", "3a", 0, 0, 0], ["O", "6c", 0, 0, 0.072], ["F", "3b", 0, 0, 0.5]]}}, "values": {"formation_energy_eV_per_atom": -2.623, "energy_above_hull_meV_per_atom": 92, "cohesive_energy_eV_per_atom": 4.96, "band_gap_eV": 2.51, "gap_is_direct": false, "least_direct_gap_eV": 2.78, "density_g_per_cm3": 4.39, "volume_Å3_per_atom": 18.27, "magnetic_order": "none", "dimensions_of_bonding": 3, "is_polar": false, "nearest_neighbours_Å": {"Cu–O": 1.8, "Sr–O": 2.38, "Sr–F": 2.78}, "neighbours": {"Sr": "3 O at 2.38 Å and 3 F at 2.78 Å [SrO₃F₃ octahedron, uneven bonds, angles 77 to 112°]", "Cu": "2 O at 1.80 Å (180° apart)", "O": "1 Cu at 1.80 Å and 3 Sr at 2.38 Å", "F": "6 Sr at 2.78 Å"}, "shortest_distances_of_other_pairs_Å": {"Sr–Cu": 3.37, "Sr–Sr": 3.91, "Cu–Cu": 3.94}, "lowest_mixture_of_other_formulas": [{"formula": "Sr2CuO3", "space_group": "Immm", "share_of_atoms": 0.5, "formation_energy_eV_per_atom": -2.317, "structure_is_from": "the Materials Project"}, {"formula": "SrF2", "space_group": "Fm-3m", "share_of_atoms": 0.25, "formation_energy_eV_per_atom": -4.24, "structure_is_from": "the Materials Project"}, {"formula": "SrO", "space_group": "Fm-3m", "share_of_atoms": 0.167, "formation_energy_eV_per_atom": -2.976, "structure_is_from": "the Materials Project"}, {"formula": "Cu", "share_of_atoms": 0.083}], "energy_above_that_mixture_meV_per_atom": 92}, "notes_on_the_results": {"notes": ["Through its 3 O and 3 F, Sr shares edges with 9 Sr, and corners with 3 Sr (Sr–F–Sr 180°). That count leaves out Cu.", "No moments survive from a start with parallel spins.", "The band gap is indirect, from the zone-boundary point k = (0.5, 0, 0.5) to Γ. The least direct gap lies at Γ. Here k is in the reciprocal axes of the conventional cell."]}, "run_times": {"relaxation_and_ground_state": ["The learned potential PET-MAD, first guess at the structure, which DFT may not use (6 atoms): 11 s on 4 vCPUs (AMD EPYC).", "r²SCAN single point, 2 runs (6 atoms): 7 s (100 k-points, spin-polarised) and 8 s (432 k-points) on 4 vCPUs (AMD EPYC).", "r²SCAN relaxation (6 atoms, 100 k-points, 5 steps): 7 s on 4 vCPUs (AMD EPYC).", "r²SCAN single point with band energies, 2 runs (6 atoms, 100 k-points): 6 s (bands at 27 k-points) and 8 s (bands at 81 k-points) on 4 vCPUs (AMD EPYC).", "Together these used 3.1 vCPU-minutes."]}}